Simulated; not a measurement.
{"formula": "Eu", "space_group": "Im-3m", "property": "sound speeds, the Debye temperature, and rough estimates of the thermal conductivity", "method": {"name": "Christoffel's equation for sound, starting from the crystal as relaxed in revPBE+D3", "program": "dft", "run_in": "revPBE+D3", "by_quantity": ["Debye temperature, longitudinal speed of sound, transverse speed of sound: revPBE+D3, from the elastic constants"], "in_general": "The elastic constants, from strained cells in the ground state's own method, give the speeds and the Debye temperature. Cahill's model gives the conductivity of a glass, and Slack's formula a rough one for the crystal, with no scattering calculated and the anharmonicity guessed from Poisson's ratio. In our test on 51 measured crystals, with r²SCAN's elastic constants, Slack's was typically off by a factor of 2.6, either way. The ground state's own program gives the stresses. Our own scripts fit the elastic constants to them, and apply the published formulas.", "as_run": ["These figures are from a single magnetic domain's constants, so the speeds along each axis depend on which domain that is."]}, "values": {"longitudinal_sound_speed_of_a_polycrystal_in_km/s": 2.01, "shear_sound_speed_of_a_polycrystal_in_km/s": 1.16, "Debye_mean_of_the_sound_speeds_in_km/s": 1.17, "highest_sound_speed_in_any_direction_in_km/s": 2.59, "lowest_sound_speed_in_any_direction_in_km/s": 0.51, "acoustic_impedance_of_a_polycrystal_in_MRayl": 12.9, "Debye_temperature_from_the_elastic_constants_in_K": 102, "least_lattice_thermal_conductivity_at_300_K_by_Cahill's_model_in_W/(m_K)": 0.21, "lattice_thermal_conductivity_at_300_K_by_Slack's_formula_in_W/(m_K)": null}, "structure": {"cell": {"a": 4.283}, "sites": [["Eu", "2a", 0, 0, 0]], "relaxed_in": "revPBE+D3", "starting_structure": "a measured one from the Crystallography Open Database"}, "notes_on_the_results": {"notes": ["Sound, from the elastic constants by the DFT code's revPBE+D3: in a polycrystal 2.01 km/s lengthwise and 1.16 in shear, from a bulk modulus of 14.5 GPa, a shear modulus of 8.6 GPa and a density of 6.42 g/cm³. Its acoustic impedance is 12.9 MRayl.", "The three waves' speeds in km/s are 1.80, 1.68 and 1.67 along a; 1.74, 1.74 and 1.66 along b. Over all directions they range from 0.51 to 2.59.", "Debye temperature: 102 K, from a mean speed of 1.17 km/s, which is over the single crystal's directions and weights the slowest waves most.", "Cahill's model gives 0.21 W/(m K) at 300 K for the conductivity that its lattice would have as a glass, which is roughly the least that it could have.", "In revPBE+D3 it is a metal, whose electrons carry and scatter heat, so Slack's estimate is left out.", "Its magnetic order has less symmetry than the crystal. These figures are from a single magnetic domain's constants, so the speeds along each axis depend on which domain that is."]}, "run_times": {"this_calculation": ["revPBE+D3 relaxation in a fixed cell for the elastic constants, 7 runs (4 atoms, 2,400 k-points, spin-polarised): from 51 s (1 step) to 5.2 min (6 steps) on 16 vCPUs, summing to 14 min."]}}